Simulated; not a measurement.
{"formula": "Ti6FeZn5", "space_group": "Immm", "property": "Bader charges", "method": {"name": "r²SCAN, with Bader's analysis of the density", "program": "our DFT code", "known_error": "In our tests on over 100 crystals, our DFT code's and VASP's mean charges of an element differed by 0.01 e in the median, and by about 0.3 e at most, in perchlorates, where our DFT code's match a calculation with all the electrons."}, "notes": ["A Bader charge is not an oxidation state: in a salt it's usually smaller, and in an alloy it also counts how the atoms share the space.", "Our own script averages the atoms' charges, and gives any maximum of the density on a bond between two like atoms of a non-metal or metalloid to those atoms.", "Electrons between the atoms, as in an electride, count as an atom's unless the density has a maximum there.", "The remaining notes are on the crystal's structure and ground state.", "r²SCAN puts the magnetic metals Cr, Fe and Co too low in energy beside many of their compounds, so one that has been made can seem unstable, most of all where that element is among its competing phases.", "r²SCAN can give a metal moments that are too large, or that the real one lacks, and can choose the wrong order."], "caution": "The crystal's structure or ground state is in some doubt; see the notes after the results.", "structure": {"cell": {"a": 4.404, "b": 6.24, "c": 13.14}, "sites": [["Ti", "4g", 0, 0.2365, 0], ["Ti", "8l", 0, 0.2587, 0.3396], ["Fe", "2b", 0, 0.5, 0.5], ["Zn", "2c", 0.5, 0.5, 0], ["Zn", "4i", 0, 0, 0.1742], ["Zn", "4j", 0.5, 0, 0.3323]], "relaxed_in": "r²SCAN", "starting_structure": "a calculated one from the Alexandria database"}, "values": {"mean_charges_e": {"Ti": 1.15, "Fe": -1.49, "Zn": -1.08}, "mean_basin_volumes_Å3": {"Ti": 11.6, "Fe": 19.0, "Zn": 18.4}}, "ground_state": {"method": "r²SCAN", "program": "our DFT code", "energy_above_hull_meV_per_atom": 42, "magnetic_order": "antiferromagnetic"}, "notes_on_the_results": {"notes": ["The remaining notes are on the crystal's structure and ground state.", "In its magnetic order, a distortion shifts atoms by up to 0.03 Å, which is averaged out in the structure that is given."]}, "run_times": {"this_property": ["Our DFT code, r²SCAN single point with Bader charges (24 atoms, 288 k-points, spin-polarised): 2.6 min on 16 vCPUs (AMD EPYC)."]}}